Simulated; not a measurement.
{"step": "Al(CH3)3Cl* + MoCl4* → Al(CH3)2Cl* + Mo(CH3)Cl4*", "face": "Mo(110)", "about": "Part of a network of reactions for the thermal atomic layer deposition of Mo on itself. The slab was cut from the crystal at rev-vdW-DF2's lattice (a = 3.149 Å), and is 6.7 Å thick, with its lowest 50% of atoms held. In rev-vdW-DF2's tests of this slab with Cl, CO and an adatom, a finer k-mesh than the energies' moved an energy of adsorption by up to 0.03 eV (1.5%), a wider cell (where the site was the same) by 0.02 eV (0.8%), and more held layers by 0.02 eV (0.9%), where the percentages are of those energies' mean size. ", "method": "Plane-wave PAW DFT in our DFT code. rev-vdW-DF2 made the structures and vibrations, from starts that learned potentials proposed, and r²SCAN+rVV10, optB88-vdW and RPBE are single points on those structures. optB88-vdW is close kin to rev-vdW-DF2, so their agreement shows little, and RPBE has no dispersion, so it binds large fragments too weakly. A star marks what is adsorbed. Each fragment is alone in its cell on a clean face, where a film that grows is crowded and rough. Energies are electronic, with no zero-point energy unless they say so. The slab is Mo100, with its lowest 50 atoms held, in a cell of 1.75 nm² by 25 Å, with a dipole correction. Its k-mesh is 2×2 shifted for structures and 3×3 for energies, which are extrapolated from a Gaussian smearing of 0.2 eV. Each energy had a search for lower electronic states. rev-vdW-DF2's also tested for a magnet, and the other methods have spin only where it found one. Wavenumbers are with the slab held still, so by the reduced mass the stretch of a bond to one of its atoms is too low, by up to about half where that atom is much the lighter. Reactants and products are each at their lowest found, and apart, from runs that aren't among those timed here. For a metal complex that any cycle doses, a whole silane, H2, O2, O3 and N2O, that is only among the forms in which it lands from the gas. Atoms count as bonded within 1.22 times the sum of their covalent radii plus 0.1 Å, and hollows of different stacking aren't told apart.", "search": "The learned potential PET-MAD began 36 scans and 80 guesses with the bonds half made, and refined the lowest. Another learned potential climbed from 32 copies of the lowest tops. DFT tried 1 of the lowest paths, and a lower one may exist. Moves between sites and conformers are taken to be faster than the step. One calculator jumped between all these structures, which is the likely cause of any warning on its trajectory's energy.", "known_errors": ["Against 15 barriers of small molecules on Ru, Rh, Ir and NiAl, derived from measurements (three are those of functionals that match molecular beams, one of them RPBE), the mean absolute error was 0.41 eV (46% of the mean size) in rev-vdW-DF2, 0.50 (55%) in r²SCAN+rVV10, 0.35 (39%) in optB88-vdW and 0.16 (18%) in RPBE. On average rev-vdW-DF2 put the 7 from the gas 0.56 eV (77%) too low, the 5 splittings on the surface 0.29 eV (31%) too low and the 3 recombinations 0.28 eV (22%) too high. In rev-vdW-DF2, 29 differences between them of over 0.2 eV (0.87 on average) were 58% off, and 86% had the right sign. So rev-vdW-DF2 missed our pass mark (0.2 eV and 25%, with differences under 50% off and 85% right in sign). RPBE met it. Trends between faces are barely tested. No measured case had a halogen, a precursor or a large ligand, or was on Mo or a silicide.", "In all 26 whole reactions that were checked against tabulated enthalpies (of metal halides, carbonyls and RuO₄), all four methods put the way from the gaseous precursor to the film too far uphill, by a mean 1.6 to 1.9 eV a molecule (47% to 57% of the mean size). Their spread doesn't show this error, and how it's shared among the steps is unknown.", "A random 162 steps were searched again on PET-MAD alone, about three times as hard and from another seed. In rev-vdW-DF2 its top was over 0.1 eV lower (about 14% of a typical barrier) in 24, and that much higher in 11. Only 10 of the lower ones were converged saddles that lead to the products, and those were at most 0.5 eV lower.", "As a test of the program alone, VASP made r²SCAN+rVV10 single points on the same structures for 1099 steps of smaller fragments without spin. Its barriers differed from our DFT code's by a mean 0.004 eV (0.6% of their mean size), and by at most 0.03."], "outcome": "On the lowest proposed path DFT couldn't converge this step's saddle, so the barrier is only an estimate, which may be too high or too low. The top is no stationary point: DFT relaxed it with its reacting coordinates held where PET-MAD's path was highest, and with springs on any other bond within the adsorbate that was about to part. ", "in_rev-vdW-DF2": {"apart": {"Al(CH3)3Cl*": "C to 1 Mo; Cl to 3 Mo", "MoCl4*": "Mo to 4 Mo; Cl to 1 Mo (×2); Cl to 3 Mo (×2)", "Al(CH3)2Cl*": "Al to 3 Mo; Cl to 1 Mo"}, "at_the_top": {"bonds_to_the_slab_Å": {"Al1–Mo(s)": [2.71, 2.8, 2.81], "C2–Mo(s)": [2.33, 2.34, 2.58], "H4–Mo(s)": [2.06], "C6–Mo(s)": [2.58], "Cl14–Mo(s)": [2.47, 2.74, 2.81], "Mo15–Mo(s)": [2.45, 2.6, 2.66, 3.4], "Cl16–Mo(s)": [2.58, 2.61, 2.63], "Cl18–Mo(s)": [2.52, 2.68], "Cl19–Mo(s)": [2.49, 2.62]}, "own_bonds_Å": {"C2–H4": 1.15, "Al1–C6": 2.03, "Al1–C10": 1.97, "Al1–Cl14": 2.72, "Mo15–Cl16": 2.72, "Mo15–Cl17": 2.38, "Mo15–Cl18": 2.48, "Mo15–Cl19": 2.85}, "bader_charge_e": -2.33, "bader_charges_e": {"Al1": 1.73, "C2": -0.51, "C6": -0.76, "C10": -0.71, "Cl14": -0.66, "Mo15": 0.81, "Cl16": -0.59, "Cl17": -0.59, "Cl18": -0.57, "Cl19": -0.57}, "work_function_eV": {"clean": 4.84, "with_it": 4.93}, "d_band_centre_of_the_bonded_atoms_when_clean_eV": -0.2, "largest_move_of_a_slab_atom_Å": 0.17, "wavenumbers_cm-1": "64i 15i 23 56 65 72 78 80 98 99 107 111 121 122 139 141 149 156 168 197 212 219 229 230 237 244 247 253 333 362 398 505 523 535 589 619 635 687 697 1166 1179 1196 1319 1325 1380 1388 1401 1407 2467 2563 2736 2881 2919 2928 2991 3005 3017"}}, "notes": ["Mo(CH3)Cl4* has no energy, as it relaxed to Mo(CH3)* + 4 Cl*.", "Whatever has over nine atoms other than H is in a wider cell than the rest. Each energy is taken against its own cell's clean slab.", "In rev-vdW-DF2, r²SCAN+rVV10, optB88-vdW, RPBE the top lies below the reactants or the products, so the barrier is only the rise to the higher of those."], "doubts": ["Some of these results are doubtful; see the notes after them."], "notes_on_the_results": {"doubts": ["Al(CH3)3Cl* has a pose 1.23 eV lower in rev-vdW-DF2 that counts as broken, though its Al–C distance is only 2.76 Å, so its energy depends on where a bond is taken to end."]}, "run_times": ["a search for a fragment's poses with the learned potential PET-MAD (114 atoms): 1,337 s on 16 vCPUs (Intel Xeon).", "a search for a step's saddles with the learned potential PET-MAD (119 atoms): 2,484 s on 16 vCPUs (Intel Xeon).", "rev-vdW-DF2 search for a saddle and its ends in our DFT code, with the learned potential PET-MAD choosing the steps (119 atoms): 15,031 s on 16 vCPUs (Intel Xeon).", "rev-vdW-DF2 relaxation of a slab in our DFT code (100 atoms): 112 s on 16 vCPUs (AMD EPYC).", "rev-vdW-DF2 single point on a slab in our DFT code, with a search for lower electronic states, 3 runs (100 to 119 atoms): 64 to 2,454 s each on 16 vCPUs (AMD EPYC, Intel Xeon).", "r²SCAN+rVV10 single point on a slab in our DFT code, with a search for lower electronic states, 2 runs (100 to 119 atoms): 253 to 627 s each on 16 vCPUs (AMD EPYC, Intel Xeon).", "optB88-vdW single point on a slab in our DFT code, with a search for lower electronic states, 2 runs (100 to 119 atoms): 78 to 250 s each on 16 vCPUs (AMD EPYC).", "RPBE single point on a slab in our DFT code, with a search for lower electronic states, 2 runs (100 to 119 atoms): 63 to 178 s each on 16 vCPUs (AMD EPYC, Intel Xeon).", "searches for saddles and their ends with a learned potential, and not DFT (119 atoms): 34 s on one shared H100.", "rev-vdW-DF2 force constants of an adsorbate by finite differences in our DFT code, 4 runs (119 atoms): 1,066 to 2,575 s each on 16 vCPUs (AMD EPYC, Intel Xeon)."]}